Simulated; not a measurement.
{"formula": "CuBe2GaSe4", "space_group": "I-42m", "property": "Seebeck coefficient against doping and temperature", "of": {"carriers": "holes"}, "method": {"name": "Boltzmann equation at a constant relaxation time, on HSE06's bands with spin–orbit coupling, as our own script fitted them to its levels and r²SCAN's", "program": "The DFT code and BoltzTraP2 26.3.1", "known_error": "In our only tests with gaps over 1 eV in r²SCAN, on three oxides and TiCoSb, whose gaps reach 2.2 eV, it fell short of all 14 measured coefficients, typically by a third."}, "notes": ["BoltzTraP2 interpolated the bands from 180 k-points that symmetry leaves distinct, and misses further points near the edges by about 2 meV.", "Each mass is that of one parabolic band with as many holes and the same conductivity or Seebeck coefficient.", "The values without an axis are for grains of all orientations side by side.", "While one sign of carrier conducts, the coefficient depends on how the relaxation time changes with energy, and not on its length. The second set of values has scattering in proportion to the density of states, which in doped crystals missed measurements by more, nearly always falling short, and sometimes had the wrong sign.", "Doping only moves the Fermi level in the static crystal's bands, which is crude at 10²¹ per cm³. Phonon drag and polarons are left out, and whether the crystal can be so doped or so heated isn't calculated.", "The remaining notes are on the crystal's structure and ground state.", "r²SCAN puts Cu's and Ag's filled d levels too high, so such a compound's gap is typically 0.6 to 1.1 eV too narrow, and can close."], "structure": {"cell": {"a": 5.37, "c": 10.769}, "sites": [["Cu", "2a", 0, 0, 0], ["Be", "4d", 0, 0.5, 0.25], ["Ga", "2b", 0, 0, 0.5], ["Se", "8i", 0.248, 0.248, 0.1355]], "relaxed_in": "r²SCAN", "starting_structure": "a calculated one, made by putting other elements into a structure from the Materials Project or the Crystallography Open Database and relaxing it with the learned potential PET-OMat"}, "values": {"net_doping_per_cm3": [1e+18, 1e+19, 1e+20, 1e+21], "seebeck_coefficient_microvolt_per_K": {"300 K": [438, 258, 135, 52], "600 K": [599, 404, 229, 103], "900 K": [686, 488, 299, 146]}, "seebeck_coefficient_with_scattering_by_density_of_states_microvolt_per_K": {"300 K": [321, 143, 55, 10], "600 K": [464, 271, 118, 30], "900 K": [552, 356, 178, 54]}, "seebeck_coefficient_by_axis_microvolt_per_K": {"a": {"300 K": [433, 255, 137, 53], "600 K": [601, 406, 232, 104], "900 K": [688, 491, 302, 147]}, "c": {"300 K": [449, 265, 130, 52], "600 K": [595, 399, 222, 102], "900 K": [679, 482, 293, 144]}}, "conductivity_over_relaxation_time_1e18_per_ohm_m_s": {"300 K": [0.046, 0.44, 3.9, 33], "600 K": [0.039, 0.39, 3.7, 32], "900 K": [0.035, 0.35, 3.4, 30]}, "conductivity_over_relaxation_time_by_axis_1e18_per_ohm_m_s": {"a": {"300 K": [0.049, 0.46, 4.0, 36], "600 K": [0.041, 0.4, 3.9, 35], "900 K": [0.037, 0.37, 3.6, 32]}, "c": {"300 K": [0.041, 0.4, 3.6, 27], "600 K": [0.035, 0.35, 3.3, 27], "900 K": [0.031, 0.31, 3.0, 25]}}, "fermi_level_below_the_valence_band_top_eV": {"300 K": [-0.06, 0.01, 0.1, 0.29], "600 K": [-0.2, -0.08, 0.06, 0.27], "900 K": [-0.37, -0.19, 0.0, 0.24]}, "conductivity_mass_in_electron_masses": {"300 K": [0.61, 0.64, 0.73, 0.85], "600 K": [0.72, 0.73, 0.76, 0.88], "900 K": [0.81, 0.81, 0.83, 0.94]}, "seebeck_mass_in_electron_masses": {"300 K": [0.65, 0.72, 1.1, 1.8], "600 K": [1.1, 1.2, 1.3, 1.9], "900 K": [1.5, 1.5, 1.6, 2.0]}, "highest_power_factor_over_relaxation_time_1e10_W_per_m_K2_s": {"300 K": 9.1, "600 K": 34, "900 K": 64}, "doping_at_that_power_factor_per_cm3": {"300 K": 1e+21, "600 K": 1e+21, "900 K": 1e+21}, "seebeck_coefficient_at_that_power_factor_microvolt_per_K": {"300 K": 52, "600 K": 103, "900 K": 146}, "with_a_coefficient_of_at_least_100_microvolt_per_K": {"highest_power_factor_over_relaxation_time_1e10_W_per_m_K2_s": {"300 K": 8.4}, "doping_at_that_power_factor_per_cm3": {"300 K": 2e+20}, "seebeck_coefficient_at_that_power_factor_microvolt_per_K": {"300 K": 101}}, "gap_of_these_bands_eV": 2.68}, "ground_state": {"method": "r²SCAN", "program": "dft", "energy_above_hull_meV_per_atom": 26, "magnetic_order": "none"}, "notes_on_the_results": {"notes": ["The bands are r²SCAN's, corrected by a fit to HSE06's own levels at 40 k-points. Near the edges the fit misses a point that is left out of it by about 4 meV, on average.", "The bands have a gap of 2.68 eV, against a gap of 1.94 eV in r²SCAN with spin–orbit coupling.", "Within 0.3 eV of their top, the valence bands have maxima at Γ (one valley) and at Γ (one valley, 0.12 eV lower).", "The highest power factor is sought among the dopings of 10¹⁷ to 10²¹ per cm³ that give the coefficient the carriers' own sign, and leave the Fermi level within 0.5 eV of the gap. At 300, 600 and 900 K it is still rising at one of those limits. At 300 K its coefficient is under 100 μV/K in size, so the carriers' own conduction of heat would leave a poor thermoelectric."]}, "run_times": {"this_property": ["r²SCAN+SOC single point with band energies, 3 runs (8 atoms, 75 k-points): from 11 s (bands at 70 k-points) to 34 s (bands at 119 k-points) on 16 vCPUs, summing to 66 s.", "r²SCAN+SOC single point with band energies, 2 runs (8 atoms, 75 k-points): 19 s (bands at 6 k-points) and 26 s (bands at 9 k-points) on 4 vCPUs.", "Gaussian-process model of a hybrid's correction to the bands, 3 runs: 2 s each on 4 vCPUs (AMD EPYC), summing to 6 s.", "HSE06+SOC single point with band energies, 2 runs (8 atoms, 3×3×3 k-mesh, light settings): 2.4 min (bands at 15 k-points) and 3.0 min (bands at 19 k-points) on 16 vCPUs (AMD EPYC).", "BoltzTraP2, band interpolation and Boltzmann transport (8 atoms, 14 bands, 180 irreducible k-points): 10 s on 4 vCPUs (AMD EPYC).", "BoltzTraP2, band interpolation and search for valleys (8 atoms, 14 bands, 180 irreducible k-points): 5 s on 4 vCPUs (AMD EPYC).", "Together these used 1.8 vCPU-hours."]}}